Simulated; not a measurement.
{"material": "amorphous SiO₂/largely crystalline HfO₂ with an oxide layer of 50% Nb and 50% W", "family": "dipole layers between amorphous silica and largely crystalline hafnia", "design": {"dopant": "W", "codopant": "Nb", "share": 50}, "added_cations_1e14_per_cm2": {"Nb": 3.63, "W": 3.63}, "method": "Learned potentials made this structure. NEP89 quenched the two films, and PET-MAD relaxed them, and then, with every mass set to 25 u, melted the middle of the stack at 5000 K, held it at 3200 K for 4.5 ps, cooled it to 1400 K in 9 ps and then to 100 K, and relaxed it. r²SCAN at 500 eV (PAW, Γ point, dipole correction) then relaxed it for up to 12 steps, towards 0.12 eV/Å. Atoms tagged 0 stayed where the potentials put them, and those tagged 2 moved as one body. The undoped stacks' and crystalline oxides' values were calculated beforehand in the DFT code, with the same PAW files. A threshold shift is the vacuum step of a blank, which is the same stack with a layer of HfO₂, less this stack's.", "check_against_measurements": "This method missed its check: for six elements, differences between mean shifts were 0.32 V off, where 0.25 was allowed and predicting no change gives 0.44. That supports a large change's direction, and not its size. The other quantities are unchecked. No measured shift was compared for Nb. No measured shift was compared for W.", "limits": "There is no silicon channel, gate metal or fixed charge, and the layer was put at the interface by hand. The potentials have no explicit long-range electrostatics. PET-MAD's energies favour large dipoles more than r²SCAN's do, so it probably exaggerates differences between layers. The slab's free faces can set its gap. The melt's height is fixed by an assumed volume for each oxide, which the added thickness mostly repeats.", "note": "This is one small glass. Its step scatters from glass to glass by 0.6 to 1.2 V, depending on the layer, so only the mean of many is a prediction. A state's shares are as the DFT code divides it among the atoms, and another division would give other shares.", "zero_of_the_shifts": "The blank only adds HfO₂ to HfO₂, which should shift nothing, yet its vacuum step lies 0.26 ± 0.05 V from that of the stack with no layer, for an unknown cause. So the zero of these shifts is unsure by about that much, and those from the blank were mostly more negative than the measured ones. This layer's mean shift is negative from the blank and positive from the stack with no layer, so the calculation doesn't show which way it moves a threshold.", "threshold_shift_of_all_cells_V": {"mean": -0.251, "standard_error": 0.067, "cells": 125, "mean_from_the_stack_with_no_layer": 0.015}, "r2SCAN": {"vacuum_step_hafnia_less_silica_eV": 0.118, "slab_gap_eV": 2.928, "highest_filled_state_shares": {"O": 0.95, "Si": 0.0, "Hf": 0.05, "Nb": 0.0, "W": 0.0}, "lowest_empty_state_shares": {"O": 0.34, "Si": 0.03, "Hf": 0.0, "Nb": 0.48, "W": 0.15}, "threshold_shift_V": -0.892, "largest_force_left_eV_per_angstrom": 0.098, "dopants": {"Nb": {"effective_coordination_number": 4.62, "oxygen_bond_angstrom": 1.913, "share_of_its_oxygens_on_Si": 0.26, "share_of_its_oxygens_on_Hf": 0.37}, "W": {"effective_coordination_number": 4.46, "oxygen_bond_angstrom": 1.829, "share_of_its_oxygens_on_Si": 0.15, "share_of_its_oxygens_on_Hf": 0.35}}, "Si_O_Si_bridges": 44, "oxygens_on_one_Si": 8, "O_O_bonds": 0}, "structure_from_the_learned_potentials": {"cell_angstrom": [10.5, 10.5, 30.0], "elements": "O O O O O O Si O O O O Si O Si O O O O O O Si Si O O O Si O O Si Si O O Si O O O Si Si O O O Si O Si O Si O O O O O Si Si Si O O Si Si O Si O Si O Si O O O Si O O O Si O O O Hf O O O Hf Hf Hf O O O Hf Hf O O O O O O O O O O O Hf O O Hf O Hf O Hf O O Hf Hf O O Hf O O Hf Hf Hf O O O O O Hf Hf Hf O O O O O O Hf O O O Hf Hf O O Hf Hf O O O O Nb O O O O O Nb O O O O O O O O W O W W Nb W O O O Nb O O O", "tags": "100011010110110101000100011010111101001101001011100110001101101100100010121122221211212212122221111112212112212121122112222121111212211211122212111111111111111111111111111111", "positions_angstrom": [[0.066, 5.746, 12.748], [0.661, 9.747, 8.034], [6.392, 0.08, 5.769], [7.056, 6.276, 7.658], [8.036, 1.62, 13.674], [6.598, 4.16, 9.305], [3.548, 4.322, 8.28], [4.166, 3.379, 11.549], [1.014, 5.761, 5.411], [1.885, 9.157, 10.288], [9.651, 10.009, 10.451], [2.032, 4.522, 5.71], [5.501, 5.492, 11.79], [5.9, 9.111, 9.612], [0.21, 8.219, 5.916], [8.46, 2.244, 9.37], [8.786, 9.761, 6.758], [3.779, 5.23, 9.619], [6.623, 9.384, 8.183], [3.448, 2.837, 8.928], [7.683, 5.137, 8.589], [3.412, 9.456, 9.806], [4.848, 4.446, 7.311], [6.923, 8.059, 5.833], [3.56, 4.6, 5.058], [10.125, 6.33, 9.348], [7.598, 3.686, 11.571], [0.083, 6.417, 7.822], [0.603, 10.125, 9.662], [8.781, 2.547, 7.783], [7.17, 8.739, 10.546], [9.329, 10.14, 14.71], [9.555, 1.089, 14.001], [2.634, 1.226, 11.92], [0.452, 0.403, 5.655], [1.014, 3.412, 11.667], [10.4, 6.648, 6.212], [6.131, 1.59, 6.336], [0.774, 5.668, 10.241], [9.102, 7.944, 12.118], [1.228, 3.154, 5.261], [1.117, 5.05, 11.715], [7.602, 1.926, 6.895], [0.953, 1.858, 6.222], [9.647, 7.84, 9.575], [5.069, 4.354, 5.704], [8.723, 5.593, 9.718], [4.471, 8.294, 9.258], [5.866, 9.936, 19.04], [2.431, 1.623, 6.831], [10.278, 2.245, 7.276], [1.108, 1.775, 11.622], [7.206, 2.92, 10.203], [3.51, 1.493, 8.023], [5.62, 2.829, 5.384], [5.017, 1.381, 7.489], [8.823, 8.636, 10.71], [6.798, 4.75, 12.53], [8.871, 6.285, 5.726], [4.051, 4.965, 11.219], [0.879, 1.183, 10.099], [7.275, 6.494, 6.067], [7.897, 5.818, 13.032], [9.269, 6.689, 13.154], [2.263, 4.556, 7.322], [8.531, 4.134, 7.651], [5.314, 8.243, 16.579], [10.399, 9.663, 6.588], [6.222, 5.468, 5.312], [3.064, 0.186, 8.832], [2.369, 2.447, 16.08], [7.186, 9.444, 6.648], [5.234, 1.386, 13.239], [4.032, 10.29, 24.93], [9.388, 1.51, 19.416], [9.4, 8.088, 20.787], [9.269, 2.643, 22.928], [7.528, 7.85, 24.884], [7.534, 10.292, 24.933], [5.78, 3.891, 24.512], [5.672, 2.889, 20.854], [7.531, 1.232, 23.408], [7.574, 9.254, 20.868], [4.946, 2.172, 18.99], [4.03, 2.597, 24.88], [9.144, 2.893, 20.842], [4.035, 6.477, 23.407], [9.282, 0.113, 23.119], [0.404, 3.747, 17.625], [4.029, 5.04, 24.938], [0.529, 1.533, 21.346], [2.275, 2.637, 22.927], [0.535, 5.036, 24.942], [9.276, 7.891, 22.927], [5.784, 0.114, 23.115], [7.39, 1.472, 21.086], [5.705, 5.975, 14.98], [2.292, 4.606, 19.394], [2.242, 3.059, 20.842], [7.558, 6.785, 21.325], [6.234, 0.469, 15.401], [5.784, 9.142, 24.505], [5.777, 2.64, 22.924], [4.056, 5.577, 19.544], [7.53, 5.041, 24.942], [7.854, 0.156, 19.343], [5.216, 2.781, 16.069], [0.525, 2.594, 24.883], [9.278, 3.891, 24.517], [2.302, 8.161, 20.823], [5.783, 5.361, 23.123], [2.012, 9.464, 18.906], [7.531, 6.48, 23.412], [4.031, 6.799, 21.253], [2.832, 7.218, 19.033], [2.285, 9.139, 24.505], [0.535, 6.474, 23.41], [5.807, 8.276, 20.787], [7.198, 1.777, 18.124], [2.291, 7.886, 22.92], [7.524, 2.598, 24.885], [4.038, 7.847, 24.878], [9.283, 5.364, 23.13], [0.539, 0.344, 19.661], [4.031, 1.228, 23.405], [0.262, 5.197, 19.207], [0.658, 6.759, 21.049], [0.656, 9.327, 21.122], [5.804, 4.338, 19.301], [0.54, 7.845, 24.877], [4.013, 9.351, 20.744], [2.283, 5.359, 23.12], [9.282, 9.143, 24.51], [2.672, 8.039, 16.216], [5.915, 6.941, 19.314], [0.533, 10.286, 24.936], [7.519, 5.543, 19.709], [3.901, 0.451, 19.379], [4.093, 1.485, 21.279], [2.28, 0.111, 23.116], [0.53, 1.226, 23.41], [2.281, 3.89, 24.513], [7.429, 4.068, 21.178], [5.784, 7.889, 22.92], [0.915, 6.373, 17.61], [6.09, 1.794, 10.468], [4.531, 1.568, 11.65], [0.036, 1.148, 12.685], [6.276, 3.758, 13.711], [7.692, 2.875, 15.942], [4.121, 0.199, 17.345], [8.986, 4.192, 19.248], [5.761, 9.97, 16.969], [7.058, 5.016, 17.369], [0.404, 3.999, 20.914], [10.213, 2.151, 15.051], [0.046, 8.7, 16.937], [4.785, 10.095, 10.63], [0.568, 0.826, 17.511], [9.502, 9.482, 19.292], [4.037, 4.099, 21.102], [0.75, 2.332, 16.6], [7.701, 7.356, 16.479], [5.97, 6.408, 16.595], [6.584, 2.228, 14.755], [8.972, 8.69, 15.998], [1.714, 7.969, 17.603], [2.221, 1.605, 19.431], [2.688, 5.459, 11.983], [7.816, 9.823, 17.223], [6.179, 3.174, 17.626], [9.22, 6.693, 19.321], [9.45, 7.394, 14.584], [4.508, 5.697, 17.444]]}, "structure_after_r2SCAN": {"cell_angstrom": [10.5, 10.5, 30.0], "elements": "O O O O O O Si O O O O Si O Si O O O O O O Si Si O O O Si O O Si Si O O Si O O O Si Si O O O Si O Si O Si O O O O O Si Si Si O O Si Si O Si O Si O Si O O O Si O O O Si O O O Hf O O O Hf Hf Hf O O O Hf Hf O O O O O O O O O O O Hf O O Hf O Hf O Hf O O Hf Hf O O Hf O O Hf Hf Hf O O O O O Hf Hf Hf O O O O O O Hf O O O Hf Hf O O Hf Hf O O O O Nb O O O O O Nb O O O O O O O O W O W W Nb W O O O Nb O O O", "tags": "100011010110110101000100011010111101001101001011100110001101101100100010121122221211212212122221111112212112212121122112222121111212211211122212111111111111111111111111111111", "positions_angstrom": [[0.187, 5.742, 12.731], [0.661, 9.747, 8.034], [6.392, 0.08, 5.769], [7.056, 6.276, 7.658], [8.279, 1.696, 13.585], [6.602, 4.141, 9.279], [3.548, 4.322, 8.28], [4.303, 3.43, 11.536], [1.014, 5.761, 5.411], [1.907, 9.18, 10.299], [9.714, 10.029, 10.436], [2.032, 4.522, 5.71], [5.599, 5.567, 11.726], [5.919, 9.148, 9.633], [0.21, 8.219, 5.916], [8.492, 2.233, 9.358], [8.786, 9.761, 6.758], [3.818, 5.243, 9.593], [6.623, 9.384, 8.183], [3.448, 2.837, 8.928], [7.683, 5.137, 8.589], [3.436, 9.478, 9.825], [4.848, 4.446, 7.311], [6.923, 8.059, 5.833], [3.56, 4.6, 5.058], [10.1, 6.384, 9.339], [7.646, 3.692, 11.515], [0.083, 6.417, 7.822], [0.654, 10.161, 9.651], [8.781, 2.547, 7.783], [7.195, 8.822, 10.574], [9.673, 10.15, 14.588], [9.775, 1.134, 13.952], [2.745, 1.276, 11.821], [0.452, 0.403, 5.655], [1.15, 3.484, 11.512], [10.4, 6.648, 6.212], [6.131, 1.59, 6.336], [0.802, 5.822, 10.234], [9.243, 7.945, 12.026], [1.228, 3.154, 5.261], [1.22, 5.116, 11.654], [7.602, 1.926, 6.895], [0.953, 1.858, 6.222], [9.516, 7.874, 9.45], [5.069, 4.354, 5.704], [8.738, 5.579, 9.712], [4.495, 8.315, 9.284], [6.527, 10.022, 18.919], [2.431, 1.623, 6.831], [10.278, 2.245, 7.276], [1.232, 1.848, 11.527], [7.234, 2.91, 10.176], [3.51, 1.493, 8.023], [5.62, 2.829, 5.384], [5.017, 1.381, 7.489], [8.848, 8.68, 10.675], [6.896, 4.802, 12.46], [8.871, 6.285, 5.726], [4.146, 5.005, 11.193], [0.935, 1.228, 10.027], [7.275, 6.494, 6.067], [8.041, 5.846, 12.876], [9.399, 6.707, 13.082], [2.263, 4.556, 7.322], [8.531, 4.134, 7.651], [5.991, 8.274, 16.506], [10.399, 9.663, 6.588], [6.222, 5.468, 5.312], [3.064, 0.186, 8.832], [2.759, 2.422, 15.534], [7.186, 9.444, 6.648], [5.38, 1.441, 13.253], [4.72, 10.335, 24.802], [10.068, 1.528, 19.267], [10.081, 8.127, 20.662], [9.956, 2.689, 22.801], [8.216, 7.895, 24.757], [8.222, 10.338, 24.805], [6.467, 3.936, 24.385], [6.366, 2.92, 20.747], [8.219, 1.278, 23.28], [8.248, 9.29, 20.721], [5.616, 2.199, 18.886], [4.717, 2.642, 24.752], [9.842, 2.913, 20.708], [4.722, 6.522, 23.279], [9.969, 0.158, 22.991], [1.088, 3.743, 17.424], [4.716, 5.086, 24.81], [1.198, 1.568, 21.203], [2.962, 2.682, 22.8], [1.222, 5.082, 24.815], [9.964, 7.936, 22.799], [6.471, 0.159, 22.988], [8.073, 1.508, 20.944], [6.533, 6.083, 15.03], [2.977, 4.576, 19.238], [2.916, 3.068, 20.721], [8.209, 6.832, 21.179], [6.684, 0.513, 15.28], [6.472, 9.188, 24.377], [6.465, 2.686, 22.797], [4.706, 5.575, 19.444], [8.217, 5.087, 24.814], [8.521, 0.196, 19.216], [5.61, 2.729, 16.1], [1.212, 2.64, 24.755], [9.966, 3.937, 24.389], [2.958, 8.173, 20.695], [6.471, 5.407, 22.995], [2.634, 9.436, 18.763], [8.219, 6.526, 23.285], [4.738, 6.826, 21.114], [3.459, 7.2, 18.907], [2.973, 9.184, 24.378], [1.223, 6.52, 23.282], [6.489, 8.283, 20.655], [7.886, 1.908, 17.993], [2.978, 7.931, 22.793], [8.212, 2.644, 24.758], [4.726, 7.893, 24.75], [9.97, 5.41, 23.002], [1.207, 0.366, 19.51], [4.719, 1.273, 23.277], [0.955, 5.178, 19.03], [1.357, 6.801, 20.975], [1.32, 9.368, 20.981], [6.481, 4.367, 19.233], [1.227, 7.89, 24.749], [4.684, 9.358, 20.607], [2.97, 5.404, 22.992], [9.97, 9.189, 24.382], [3.379, 8.063, 16.105], [6.606, 6.985, 19.122], [1.22, 10.331, 24.808], [8.232, 5.554, 19.586], [4.581, 0.481, 19.301], [4.777, 1.517, 21.162], [2.967, 0.156, 22.989], [1.218, 1.272, 23.282], [2.968, 3.936, 24.385], [8.139, 4.1, 21.056], [6.472, 7.935, 22.793], [1.591, 6.377, 17.432], [6.142, 1.759, 10.42], [4.639, 1.611, 11.673], [0.209, 1.235, 12.614], [6.364, 3.835, 13.648], [8.003, 3.082, 15.735], [4.689, 0.174, 17.27], [9.685, 4.192, 19.102], [6.344, 10.028, 16.867], [7.774, 5.058, 17.373], [1.091, 4.033, 20.764], [10.453, 2.142, 15.045], [0.712, 8.716, 16.701], [4.805, 10.128, 10.632], [1.27, 0.845, 17.336], [10.157, 9.495, 19.125], [4.703, 4.118, 20.989], [1.269, 2.322, 16.365], [8.417, 7.415, 16.75], [6.677, 6.474, 16.671], [6.818, 2.319, 14.677], [9.521, 8.724, 15.958], [2.358, 7.988, 17.448], [2.892, 1.601, 19.316], [2.786, 5.522, 11.937], [8.406, 9.938, 17.096], [6.796, 3.246, 17.532], [9.958, 6.688, 19.243], [9.63, 7.407, 14.5], [5.202, 5.617, 17.355]]}, "run_times": ["melt and quench of 2 cells with the learned potential PET-MAD, 64 runs (174 atoms): 2,181 to 5,642 s each on 4 vCPUs (AMD EPYC, Intel Xeon).", "r²SCAN relaxation, 128 runs (174 atoms): 111 to 949 s each on 16 vCPUs (AMD EPYC, Intel Xeon).", "HSE06 single point, 4 runs (174 atoms): 442 to 530 s each on 16 vCPUs (AMD EPYC)."]}